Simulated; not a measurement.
{"formula": "CdIn2Te4", "space_group": "I-42m", "property": "refractive index and optical absorption", "method": {"name": "r²SCAN+rVV10 by independent particles, moved to HSE06's gap, without excitons, local fields, phonons or spin–orbit coupling", "program": "dft", "known_error": "In our tests on 54 crystals with direct gaps over 1.2 eV, it missed the refractive index measured below the gap by 3% on average, while Abbe numbers were about a quarter too high, and absorption near the edge was often only half the measured."}, "notes": ["If p, d or f levels of Te form a band edge, spin–orbit coupling mixes them, which can shrink the spread between polarisations.", "The onsets share the error of HSE06's gap. In our tests on 150 semiconductors to which it gave 1 to 4 eV, HSE06 missed the measured gap by 0.3 eV on average, and was up to about 1 eV too narrow in ionic ones.", "The remaining notes are on the crystal's structure and ground state.", "Without spin–orbit coupling, a narrow gap in r²SCAN+rVV10 of a compound of Sb, Te, Hg or Tl can be too wide as well as too narrow.", "With spin–orbit coupling a gap in r²SCAN+rVV10 is usually too narrow, so it needn't be nearer the real one than the gap without."], "caution": "Some of these results are doubtful; see the notes after them.", "structure": {"cell": {"a": 6.234, "c": 12.651}, "sites": [["Cd", "2a", 0, 0, 0], ["In", "4d", 0, 0.5, 0.25], ["Te", "8i", 0.2228, 0.2228, 0.3866]], "relaxed_in": "r²SCAN+rVV10", "starting_structure": "a calculated one from the Alexandria database"}, "values": {"refractive_index_at_long_wavelengths": 2.91, "electronic_permittivity": 8.47, "refractive_index_at_589_nm": 3.39, "refractive_index_at_589_nm_by_polarisation": {"across c": 3.36, "along c": 3.44}, "birefringence_at_long_wavelengths": 0.021, "birefringence_at_589_nm": 0.076, "abbe_number": null, "onset_of_direct_absorption_at_1_per_μm_eV": 1.44, "onset_above_band_gap_eV": 0.09, "onset_of_direct_absorption_at_10_per_μm_eV": 2.41, "direct_absorption_at_589_nm_per_μm": 5.3, "efficiency_of_an_ideal_solar_cell_0.5_μm_thick_by_direct_absorption_percent": 29.8}, "ground_state": {"method": "r²SCAN+rVV10", "program": "dft", "energy_above_hull_meV_per_atom": 0, "magnetic_order": "none"}, "notes_on_the_results": {"notes": ["Every transition is moved up by 0.34 eV, which makes the least direct gap 1.35 eV, as in HSE06. That is also its band gap.", "The transition across r²SCAN+rVV10's least direct gap, at Γ, is allowed: its Kane energy 2|p|²/m is 4.64 eV, as a mean over polarisations (7.0 across c and 0.00 along c). That is summed over the 2 transitions within about 0.03 eV of the lowest.", "Some polarisation reaches 1 per μm at 1.39 eV, and at 1.62 eV all of them do, a spread of 0.23 eV. By axis, it is first reached at 1.39 eV across c and 1.62 eV along c.", "Up to 8 eV, the mean ε₂, smoothed by 0.1 eV, has peaks of 13 at 4.2 eV and 12 at 5.1 eV.", "Light of 589 nm lies above the direct gap, so the index there is the real part of a complex one, which we haven't tested and which can change fast with the wavelength. The mean index rises by 0.3805 from 656 to 486 nm, for an Abbe number of 6.3, which doesn't count, since the crystal absorbs at or near those wavelengths.", "Sunlight (AM1.5G) offers 34.6 mA/cm² above the band gap of 1.35 eV, of which a film 500 nm thick on a mirror, with no reflection at its front, absorbs 30.7. With only the radiative loss of a perfect absorber with that gap, a film's efficiency would be 29.8%.", "Spin–orbit coupling, which is left out, narrows the least direct gap by 0.29 eV, and may move the onsets by as much. The absorption at 589 nm could then be much stronger."]}, "run_times": {"this_property": ["HSE06 single point with band energies (7 atoms, 75 k-points, bands at 5 k-points): 36 s on 16 vCPUs (Intel Xeon).", "r²SCAN+rVV10 single point with independent-particle optics (7 atoms, 75 k-points, 98 bands, k·p interpolation between the k-points): 75 s on 4 vCPUs (Intel Xeon).", "r²SCAN+rVV10 single point with independent-particle optics (7 atoms, 75 k-points, 1 k-point for the optics, 13 empty bands): 44 s on 4 vCPUs (Intel Xeon).", "Together these used 18 vCPU-minutes."]}}